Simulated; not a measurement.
{"formula": "BiVO4", "space_group": "I4_1/a", "property": "the electronic and static permittivities, Born charges and optical vibrations at Γ", "method": {"name": "the dielectric response, starting from the crystal as relaxed in r²SCAN", "program": "our DFT code", "run_in": "r²SCAN", "as_run": ["Our DFT code calculated the response to a field and the vibrations at Γ by perturbation theory in r²SCAN, for the relaxed crystal."], "by_quantity": ["birefringence: r²SCAN, of the electrons alone, at long wavelengths; in size", "refractive index: r²SCAN, of the electrons alone, at long wavelengths"], "in_general": "Perturbation theory gives the electronic permittivity and, except in most magnets, the Born charges. Where it can't take the ground state's functional, another stands in. Harmonic vibrations give the ions' part. Against measurements, r²SCAN's electronic permittivity was typically 5% off (HSE06's 2%), at worst 31% high or 66% low, and the top frequency 3%. Across 120 crystals, r²SCAN's static permittivity was typically 4% off below 20, and 21% above. Our DFT code gives the electrons' response and force constants. A repeat uses VASP. Our own scripts take slopes where runs give only forces or Berry phases, impose symmetry and sum rules, find the modes, and apply Gonze and Lee's formulas."}, "notes": ["Our DFT code calculated the response to a field and the vibrations at Γ by perturbation theory in r²SCAN, for the relaxed crystal."], "values": {"electronic_permittivity": 6.46, "static_permittivity": 74.9, "refractive_index": 2.541, "birefringence": 0.201, "lowest_optical_vibration_at_Γ_in_cm⁻¹": 55, "highest_vibration_at_Γ_without_the_longitudinal_shift_in_cm⁻¹": 825, "highest_vibration_at_Γ_with_the_longitudinal_shift_in_cm⁻¹": 887}, "structure": {"origin_choice": 2, "cell": {"a": 5.121, "c": 11.624}, "sites": [["Bi", "4a", 0, 0.25, 0.125], ["V", "4b", 0, 0.25, 0.625], ["O", "16f", 0.1391, -0.001, 0.2963]], "relaxed_in": "r²SCAN", "starting_structure": "a calculated one from the Materials Project"}, "notes_on_the_results": {"notes": ["Electronic permittivity ε∞, with the ions held: 6.79 in the plane of a and b and 5.78 along c, with a mean of 6.46. Well below the gap and above the vibrations, the mean gives a refractive index of 2.541, and the birefringence is 0.201, with the lower index for a field along c.", "Born charges in e, as means over directions: Bi +5.81, V +5.04 (principal values +3.96, +5.58 and +5.58), O −2.71 (principal values −5.00, −2.21 and −0.93).", "Static permittivity, with the ions free and the cell held: 67.0 in the plane of a and b and 90.6 along c, with a mean of 74.9. Of the 68.4 that the ions add to the mean, 36.0 comes from the vibration at 100 cm⁻¹ (kinetic energy 54% O, 27% Bi and 19% V) and 27.1 from that at 63 cm⁻¹ (35% Bi, 35% O and 30% V). The polar vibrations' mean frequency, weighted by what each adds and taken over inverse squares, is 81 cm⁻¹.", "Optical vibrations at Γ, without the longitudinal shift, run from 55 to 825 cm⁻¹, and number 33. The lowest one's kinetic energy is 89% Bi, and the highest one's 100% O. With the field that a long polar wave brings, the highest frequency in any direction is 887 cm⁻¹, and that vibration's kinetic energy is 67% O and 32% V."]}, "run_times": {"this_calculation": ["Our DFT code, r²SCAN DFPT Γ-point phonons, permittivity and Born charges with their ground state (12 atoms, 128 k-points, 128-point k-mesh for the density and further k-points of its own for the field's response): 25 s on 16 vCPUs (AMD EPYC).", "Our DFT code, r²SCAN DFPT Γ-point phonons with their ground state (12 atoms, 432 k-points): 34 s on 16 vCPUs (AMD EPYC).", "Together these used 16 vCPU-minutes."]}}